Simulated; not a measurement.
{"formula": "Cr5P3", "space_group": "I4/mcm", "property": "a calculation that gave no result", "of": {"calculation": "magnetocrystalline anisotropy", "settings": {"functional": "r2SCAN", "self-consistent": false}}, "method": {"name": "magnetocrystalline anisotropy, for the crystal as relaxed in r²SCAN", "program": "dft"}, "notes": ["The remaining notes are on the crystal's structure and ground state.", "r²SCAN puts the magnetic metals Cr, Fe and Co too low in energy beside many of their compounds, so one that has been made can seem unstable, most of all where that element is among its competing phases.", "r²SCAN can give a metal moments that are too large, or that the real one lacks, and can choose the wrong order."], "caution": "The crystal's structure or ground state is in some doubt; see the notes after the results.", "structure": {"cell": {"a": 8.897, "c": 4.87}, "sites": [["Cr", "4b", 0, 0.5, 0.25], ["Cr", "16k", 0.0771, 0.2186, 0], ["P", "4a", 0, 0, 0.25], ["P", "8h", 0.1605, 0.6605, 0]], "relaxed_in": "r²SCAN", "starting_structure": "a calculated one from the Alexandria database"}, "ground_state": {"method": "r²SCAN", "program": "dft", "energy_above_hull_meV_per_atom": 103, "magnetic_order": "antiferromagnetic"}, "notes_on_the_results": {"notes": ["The anisotropy is not settled, since the spins' response to spin–orbit coupling comes out unstable. An unstable response may be the method's fault, or the calculated collinear order may be no minimum.", "The remaining notes are on the crystal's structure and ground state.", "In its magnetic order, a distortion shifts atoms by up to 0.04 Å, which is averaged out in the structure that is given."]}, "run_times": {"this_calculation": ["r²SCAN single point with force-theorem magnetic anisotropy, stopped by an error, 3 runs (16 atoms, 360 k-points, spin-polarised): 1.9 to 3.1 min each on 16 vCPUs (AMD EPYC), summing to 7.0 min."]}}